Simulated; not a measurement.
{"formula": "BaMg2ZnGa", "space_group": "I4mm", "property": "plasma frequency and Fermi velocity", "method": {"name": "r²SCAN", "program": "The DFT code and BoltzTraP2 26.3.1", "known_error": "In our tests on 28 metals, its plasma frequencies missed the measured ones by 13% in the median and were mostly too high, most of all in the magnets Fe and FeSn, at 1.7 and 2.6 times the measured."}, "notes": ["BoltzTraP2 interpolated the bands from 153 irreducible k-points. The sums over the Fermi surface are at 300 K, without spin–orbit coupling. The plasma frequency is Drude's, unscreened. All electrons are taken to have one mean free path λ, which isn't calculated. Correlations that make electrons heavier are left out."], "values": {"plasma_frequency_eV": 4.24, "rms_fermi_velocity_1e5_m_per_s": 5.65, "resistivity_times_mean_free_path_1e-16_ohm_m2": 17.5, "lowest_plasma_frequency_eV": 3.75, "highest_plasma_frequency_eV": 5.08, "resistivity_times_mean_free_path_along_best_axis_1e-16_ohm_m2": 15.1, "resistivity_times_mean_free_path_along_worst_axis_1e-16_ohm_m2": 19.1}, "structure": {"cell": {"a": 4.752, "c": 11.457}, "sites": [["Ba", "2a", 0, 0, 0], ["Mg", "4b", 0, 0.5, 0.2448], ["Zn", "2a", 0, 0, 0.3898], ["Ga", "2a", 0, 0, 0.6119]], "relaxed_in": "r²SCAN", "starting_structure": "a calculated one from the Open Quantum Materials Database"}, "ground_state": {"method": "r²SCAN", "program": "dft", "energy_above_hull_meV_per_atom": 17, "magnetic_order": "none"}, "notes_on_the_results": {"notes": ["The plasma frequency is 3.75 eV in the ab plane and 5.08 along c, with a root mean square of 4.24. On their own k-mesh, these sums have 0.56 states per eV and atom at the Fermi level.", "The resistivity times λ is 19.1 × 10⁻¹⁶ Ω m² in the ab plane and 15.1 along c, with a harmonic mean of 17.5."]}, "run_times": {"this_property": ["r²SCAN single point with band energies, 3 runs (5 atoms, 400 k-points): from 17 s (bands at 65 k-points) to 43 s (bands at 320 k-points) on 4 vCPUs (AMD EPYC), summing to 85 s.", "BoltzTraP2, band interpolation and Boltzmann transport, 2 runs (5 atoms, 5 bands): 6 s (65 irreducible k-points) and 7 s (153 irreducible k-points) on 4 vCPUs (AMD EPYC).", "Together these used 6.5 vCPU-minutes."]}}